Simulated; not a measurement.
{"material": "amorphous Al₈₅W₁₅ oxide", "nominal_atomic_percent": {"Al": 31.19, "O": 63.3, "W": 5.5}, "how_its_cells_were_made": "The learned potential PET-MAD-S 1.6 cooled 6 melts of about 103 atoms (starting temperature 3000 to 3600 K) at 66 to 79 K/ps, with its pressure corrected to DFT's, to 45% of their starting temperature, and then to 300 K in a few ps. VASP, in r²SCAN+rVV10 without spin, then relaxed each glass's atoms and volume at 0 K. Springs kept the hot anions from pairing. So fast a quench leaves more disorder than a real glass has, and the composition may really crystallise or unmix.", "cell": "Number 4 of 6. One cell's values scatter about the glass's.", "atoms_in_the_cell": {"Al": 32, "O": 66, "W": 6}, "structure": {"method": "A learned potential's quench, last relaxed in r²SCAN+rVV10 by our DFT code.", "cubic_cell_side_angstrom": 10.713, "positions_angstrom": {"Al": [[9.81, 5.42, 9.03], [9.85, 3.48, 4.1], [9.41, 0.35, 4.17], [0.1, 6.82, 4.12], [9.69, 9.01, 9.68], [7.04, 8.88, 7.95], [7.31, 2.44, 2.45], [7.94, 10.63, 10.65], [0.03, 1.01, 9.5], [8.87, 8.27, 1.84], [7.32, 10.44, 2.46], [5.06, 0.57, 0.71], [8.97, 1.9, 6.88], [8.33, 6.45, 6.36], [3.2, 1.54, 9.18], [6.81, 0.29, 5.43], [3.1, 5.5, 0.43], [0.48, 1.78, 1.8], [1.73, 9.63, 8.03], [3.2, 4.54, 5.31], [4.3, 6.2, 3.7], [0.63, 3.87, 10.69], [4.63, 9.42, 3.41], [4.98, 3.28, 0.81], [1.58, 4.82, 2.68], [5.69, 8.13, 5.55], [4.98, 2.31, 3.98], [6.26, 0.93, 8.37], [4.28, 2.21, 6.63], [0.05, 7.48, 7.28], [6.26, 4.55, 5.54], [0.26, 6.9, 0.89]], "O": [[9.62, 7.84, 0.21], [10.22, 1.8, 3.29], [0.18, 5.0, 3.79], [4.73, 5.46, 5.27], [10.1, 1.3, 8.0], [3.26, 10.2, 4.25], [10.32, 7.38, 2.52], [6.19, 3.59, 4.03], [9.15, 6.78, 7.99], [1.74, 4.54, 6.25], [7.39, 5.85, 4.49], [6.11, 9.58, 4.6], [5.77, 8.36, 9.07], [5.37, 1.34, 5.42], [5.25, 2.01, 2.2], [0.32, 10.4, 4.65], [7.38, 1.07, 3.71], [0.75, 6.16, 8.26], [5.5, 10.25, 2.14], [7.39, 2.22, 7.86], [4.62, 7.81, 4.15], [2.23, 10.6, 6.63], [5.53, 6.0, 2.52], [1.16, 3.42, 1.79], [1.76, 0.39, 9.29], [2.24, 4.4, 10.05], [0.12, 8.93, 8.4], [1.49, 7.94, 4.24], [1.5, 0.31, 1.69], [2.79, 5.34, 3.8], [3.0, 8.61, 8.76], [9.8, 10.59, 10.49], [1.76, 6.08, 1.46], [8.24, 4.55, 9.2], [3.57, 2.86, 5.01], [7.81, 1.14, 1.32], [8.51, 3.78, 2.98], [5.4, 3.62, 6.92], [4.56, 7.76, 6.83], [5.71, 3.49, 9.83], [3.83, 10.13, 0.03], [3.29, 5.72, 8.03], [1.35, 8.35, 0.24], [1.51, 8.33, 6.61], [6.68, 3.9, 1.45], [6.32, 0.51, 10.08], [6.52, 10.36, 7.16], [7.19, 7.82, 6.49], [7.51, 4.92, 6.73], [3.98, 1.9, 0.03], [3.23, 8.78, 2.21], [0.21, 3.9, 8.77], [3.98, 6.73, 10.35], [8.58, 0.51, 5.76], [0.09, 2.18, 0.09], [8.01, 6.61, 1.93], [2.78, 2.85, 7.95], [9.46, 3.11, 5.71], [9.93, 6.98, 5.65], [4.53, 1.17, 8.07], [7.63, 9.3, 1.08], [5.82, 5.81, 8.54], [3.87, 4.4, 1.47], [10.41, 5.39, 0.04], [8.14, 9.51, 9.1], [8.83, 9.67, 3.18]], "W": [[7.17, 5.28, 2.71], [6.62, 4.23, 8.47], [1.8, 9.55, 5.13], [4.32, 7.41, 8.64], [1.87, 4.59, 8.07], [2.39, 9.61, 0.93]]}}, "density": {"method": "The volume that VASP's r²SCAN+rVV10 gave after the learned potential's quench.", "known_error": "It was 4% from the measured density (root mean square) in 45 oxide glasses and dense films.", "g_per_cm3": 4.08}, "thermal_conductivity": {"method": "Calculated by the harmonic theory of Allen and Feldman, in r²SCAN+rVV10 without spin, by our plane-wave PAW DFT code. That relaxed the cell's atoms again at its volume, to 0.003 eV/Å, and found its force constants by perturbation theory, at 500 eV and Γ. They were interpolated to 4×4×4 wavevectors, with the long-ranged forces of the Born charges. A mode's diffusivity sums its couplings to the others by the heat flux, and we gave that sum's delta function a Gaussian's standard deviation of 1.4 meV, which is four spacings of the lower half of the modes. The modes have Bose–Einstein statistics, and the structure is frozen at every temperature. Anharmonicity, the long free paths of sound waves, any electrons' heat and a film's interfaces are left out.", "known_error": "It usually reads low, and it failed its check on films. For about 55 bulk oxide glasses at room temperature, it gave a median 0.8 of the measured value, and 0.65 to 1.1 for eight in ten. About a quarter of those were measured as diffusivities, which we multiplied by our own heat capacities. For 19 oxide and nitride films the median was 0.8 too, but that range was 0.5 to 1.6, and it predicted the changes between one laboratory's films no better than assuming none. In–Zn and In–Ga–Zn oxides read 0.45 to 0.75, and no oxide of Hf or Zr could be checked. Other temperatures are nearly unchecked, and the cold values can be much lower still, as Si₃N₄'s was at 100 K.", "at_300_k_w_per_m_k": 1.04, "along_x_y_and_z_at_300_k_w_per_m_k": [0.987, 1.02, 1.12], "by_temperature_w_per_m_k": {"100 K": 0.409, "150 K": 0.638, "200 K": 0.814, "250 K": 0.946, "300 K": 1.04, "400 K": 1.17, "500 K": 1.25, "600 K": 1.29}}, "dielectric_response": {"method": "Perturbation theory in r²SCAN+rVV10 by our DFT code, on a shifted 2×2×2 mesh, with the ions' part from the harmonic modes at Γ. One soft mode can dominate that part in a cell.", "known_error": "These weren't themselves checked against measurements. In 356 oxide cells both constants were a median 2% above those of a method in VASP, whose static constant erred by about 25% against measured oxides. That one was 1.6 to 1.8 times too high for five of nine films with much La or Zr, and only 0.4 to 0.6 of the four highest measured constants, those of Nb₂O₅, SrTa₂O₆, LaLuO₃ and a bismuth borate.", "electronic_dielectric_constant": 3.08, "static_dielectric_constant": 8.99, "mean_born_charges_e": {"Al": 2.9, "O": -1.88, "W": 5.26}}, "run_times": ["r²SCAN+rVV10 relaxation, perturbation theory with a field and Allen–Feldman sums in our DFT code (104 atoms): 383 s on 16 vCPUs (AMD EPYC)."]}